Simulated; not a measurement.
{"series": "Monolayers with Sn on the site of a cation beside a vacancy on the site of an anion", "what_changes": "the host", "about": "These values are gathered from the members' own records, and the series may have further members that aren't given here. A pair of members is compared in the methods that have both. The methods disagree on it if two put it in opposite orders, each by more than any stated margin, and it's otherwise too close to tell if one is within that margin. Signs are counted likewise. A percentage is null where the mean size is within the margin. Agreement between methods doesn't show that they're right.", "quantities": [{"quantity": "the neutral defect's formation energy, with every element from its own phase, in eV", "methods_and_checks": ["Plane-wave DFT, of single defects or pairs in free-standing monolayers, in cells of 72 to 252 sites at Γ, with no spin–orbit coupling. Each charge's lowest shape and spin was searched for, and charged cells are corrected to a lone defect. HSE06, r²SCAN+rVV10 and rev-vdW-DF2 are relaxed on their own lattices. The screened hybrid, whose exact exchange follows the sheet's screening, is a single point on HSE06's structure. X_Y is X on a site of Y, v a vacancy, ad an adatom and i an interstitial. The levels missed their lab check, by about 15% of the gap against 12 that were measured on substrates, and ordered those no better than chance. HSE06's type of doping was right in 24 of 26 cases. No formation energy was checked against a measurement."], "members": [{"member": "Sn_Mo–v_S in MoS₂", "HSE06": 7.41, "r²SCAN+rVV10": 7.06, "rev-vdW-DF2": 6.9}, {"member": "Sn_W–v_S in WS₂", "note": "At the charge 0, r²SCAN+rVV10 has another shape or spin than HSE06, and rev-vdW-DF2 starts from that.", "HSE06": 7.53, "r²SCAN+rVV10": 7.16, "rev-vdW-DF2": 7.0}, {"member": "Sn_W–v_Se in WSe₂", "note": "At the charge 0, r²SCAN+rVV10 has another shape or spin than HSE06, and rev-vdW-DF2 starts from that.", "HSE06": 6.24, "r²SCAN+rVV10": 5.84, "rev-vdW-DF2": 5.58}, {"member": "Sn_Mo–v_Se in MoSe₂", "note": "At the charge 0, r²SCAN+rVV10 has another shape or spin than HSE06, and rev-vdW-DF2 starts from that.", "HSE06": 6.33, "r²SCAN+rVV10": 6.0, "rev-vdW-DF2": 5.73}, {"member": "Sn_Mo–v_Te in MoTe₂", "HSE06": 4.54, "r²SCAN+rVV10": 4.28, "rev-vdW-DF2": 4.06}, {"member": "Sn_B–v_N in h-BN", "note": "The defect bends or strains the whole cell, so its energies depend on the cell's size, and a substrate would change them.", "HSE06": 8.75, "r²SCAN+rVV10": 8.66, "rev-vdW-DF2": 8.23}, {"member": "Sn_In–v_Se in InSe", "HSE06": 3.2, "r²SCAN+rVV10": 3.1, "rev-vdW-DF2": 2.47}, {"member": "Sn_Hf–v_S in HfS₂", "note": "The defect overlaps its images, so this value depends on the cell's size. In r²SCAN+rVV10 it moves by +0.13 eV from Γ to the zone's boundary.", "HSE06": 6.25, "r²SCAN+rVV10": 6.31, "rev-vdW-DF2": 5.59}, {"member": "Sn_Ga–v_Se in GaSe", "HSE06": 3.42, "r²SCAN+rVV10": 3.24, "rev-vdW-DF2": 2.81}, {"member": "Sn_Ga–v_S in GaS", "HSE06": 3.66, "r²SCAN+rVV10": 3.55, "rev-vdW-DF2": 3.17}, {"member": "Sn_Ga–v_Te in GaTe", "HSE06": 2.89, "r²SCAN+rVV10": 2.63, "rev-vdW-DF2": 2.23}, {"member": "Sn_Ge–v_S in GeS", "HSE06": 1.45, "r²SCAN+rVV10": 1.45, "rev-vdW-DF2": 1.54}, {"member": "Sn_Ge–v_Se in GeSe", "HSE06": 1.44, "r²SCAN+rVV10": 1.34, "rev-vdW-DF2": 1.59}], "agreement": {"margin": 0.1, "all methods": {"on_each_member's_sign": {"agree": 13, "disagree": 0}, "on_each_pair's_order": {"agree": 73, "disagree": 1, "too_close_to_tell": 4}}, "r²SCAN+rVV10 against HSE06": {"on_each_member's_sign": {"agree": 13, "disagree": 0}, "on_each_pair's_order": {"agree": 73, "disagree": 0, "too_close_to_tell": 5}, "mean_difference": -0.192, "mean_absolute_difference_as_percent_of_the_mean_size": 4.1, "mean_absolute_difference_in_changes_between_members_as_percent_of_their_mean_size": 6.2}, "rev-vdW-DF2 against HSE06": {"on_each_member's_sign": {"agree": 13, "disagree": 0}, "on_each_pair's_order": {"agree": 73, "disagree": 0, "too_close_to_tell": 5}, "mean_difference": -0.478, "mean_absolute_difference_as_percent_of_the_mean_size": 10.6, "mean_absolute_difference_in_changes_between_members_as_percent_of_their_mean_size": 9.6}}}, {"quantity": "the (+1/0) level, in eV above the middle of each method's own gap", "methods_and_checks": ["Plane-wave DFT, of single defects or pairs in free-standing monolayers, in cells of 72 to 252 sites at Γ, with no spin–orbit coupling. Each charge's lowest shape and spin was searched for, and charged cells are corrected to a lone defect. HSE06, r²SCAN+rVV10 and rev-vdW-DF2 are relaxed on their own lattices. The screened hybrid, whose exact exchange follows the sheet's screening, is a single point on HSE06's structure. X_Y is X on a site of Y, v a vacancy, ad an adatom and i an interstitial. The levels missed their lab check, by about 15% of the gap against 12 that were measured on substrates, and ordered those no better than chance. HSE06's type of doping was right in 24 of 26 cases. No formation energy was checked against a measurement."], "members": [{"member": "Sn_Mo–v_S in MoS₂", "note": "HSE06's gap is 2.22 eV.", "HSE06": -0.82, "screened hybrid": -0.8, "r²SCAN+rVV10": -0.8, "rev-vdW-DF2": -0.81}, {"member": "Sn_W–v_S in WS₂", "note": "HSE06's gap is 2.36 eV. At the charge 0, r²SCAN+rVV10 has another shape or spin than HSE06, and rev-vdW-DF2 starts from that.", "HSE06": -0.99, "screened hybrid": -0.97, "r²SCAN+rVV10": -0.92, "rev-vdW-DF2": -0.89}, {"member": "Sn_W–v_Se in WSe₂", "note": "HSE06's gap is 2.08 eV. At the charge 0, r²SCAN+rVV10 has another shape or spin than HSE06, and rev-vdW-DF2 starts from that.", "HSE06": -0.91, "screened hybrid": -0.88, "r²SCAN+rVV10": -0.84, "rev-vdW-DF2": -0.79}, {"member": "Sn_Mo–v_Se in MoSe₂", "note": "HSE06's gap is 1.98 eV. At the charge +1, r²SCAN+rVV10 has another shape or spin than HSE06, and rev-vdW-DF2 starts from that. At the charge 0, r²SCAN+rVV10 has another shape or spin than HSE06, and rev-vdW-DF2 starts from that.", "HSE06": -0.77, "screened hybrid": -0.75, "r²SCAN+rVV10": -0.74, "rev-vdW-DF2": -0.7}, {"member": "Sn_Mo–v_Te in MoTe₂", "note": "HSE06's gap is 1.57 eV.", "HSE06": -0.63, "screened hybrid": -0.58, "r²SCAN+rVV10": -0.57, "rev-vdW-DF2": -0.49}, {"member": "Sn_B–v_N in h-BN", "note": "HSE06's gap is 5.67 eV.", "HSE06": -2.48, "screened hybrid": -2.22, "r²SCAN+rVV10": -2.68, "rev-vdW-DF2": -2.55}, {"member": "Sn_In–v_Se in InSe", "note": "HSE06's gap is 2.27 eV.", "HSE06": 0.05, "screened hybrid": 0.0, "r²SCAN+rVV10": -0.12, "rev-vdW-DF2": 0.0}, {"member": "Sn_Hf–v_S in HfS₂", "note": "HSE06's gap is 2.18 eV. In HSE06 the charge +1 is never the lowest (negative U).", "HSE06": -0.28, "screened hybrid": -0.31, "r²SCAN+rVV10": -0.35, "rev-vdW-DF2": -0.51}, {"member": "Sn_Ga–v_Se in GaSe", "note": "HSE06's gap is 2.85 eV.", "HSE06": -0.29, "screened hybrid": -0.38, "r²SCAN+rVV10": -0.49, "rev-vdW-DF2": -0.19}, {"member": "Sn_Ga–v_S in GaS", "note": "HSE06's gap is 3.24 eV.", "HSE06": -0.29, "screened hybrid": -0.37, "r²SCAN+rVV10": -0.44, "rev-vdW-DF2": -0.33}, {"member": "Sn_Ga–v_Te in GaTe", "note": "HSE06's gap is 2.17 eV.", "HSE06": -0.22, "screened hybrid": -0.31, "r²SCAN+rVV10": -0.39, "rev-vdW-DF2": -0.22}, {"member": "Sn_Ge–v_S in GeS", "note": "HSE06's gap is 2.46 eV.", "HSE06": -0.92, "screened hybrid": -0.95, "r²SCAN+rVV10": -0.97, "rev-vdW-DF2": -0.8}, {"member": "Sn_Ge–v_Se in GeSe", "note": "HSE06's gap is 1.91 eV.", "HSE06": -0.9, "screened hybrid": -0.93, "r²SCAN+rVV10": -0.97, "rev-vdW-DF2": -0.68}], "agreement": {"margin": 0.1, "all methods": {"on_each_member's_sign": {"agree": 12, "disagree": 0, "too_close_to_tell": 1}, "on_each_pair's_order": {"agree": 56, "disagree": 3, "too_close_to_tell": 19}}, "screened hybrid against HSE06": {"on_each_member's_sign": {"agree": 12, "disagree": 0, "too_close_to_tell": 1}, "on_each_pair's_order": {"agree": 62, "disagree": 0, "too_close_to_tell": 16}, "mean_difference": 0.0, "mean_absolute_difference_as_percent_of_the_mean_size": 8.4, "mean_absolute_difference_in_changes_between_members_as_percent_of_their_mean_size": 14.5}, "r²SCAN+rVV10 against HSE06": {"on_each_member's_sign": {"agree": 12, "disagree": 0, "too_close_to_tell": 1}, "on_each_pair's_order": {"agree": 60, "disagree": 0, "too_close_to_tell": 18}, "mean_difference": -0.0638, "mean_absolute_difference_as_percent_of_the_mean_size": 13.9, "mean_absolute_difference_in_changes_between_members_as_percent_of_their_mean_size": 19.5}, "rev-vdW-DF2 against HSE06": {"on_each_member's_sign": {"agree": 12, "disagree": 0, "too_close_to_tell": 1}, "on_each_pair's_order": {"agree": 57, "disagree": 0, "too_close_to_tell": 21}, "mean_difference": 0.0377, "mean_absolute_difference_as_percent_of_the_mean_size": 13.3, "mean_absolute_difference_in_changes_between_members_as_percent_of_their_mean_size": 20.9}}}, {"quantity": "the (0/-1) level, in eV above the middle of each method's own gap", "methods_and_checks": ["Plane-wave DFT, of single defects or pairs in free-standing monolayers, in cells of 72 to 252 sites at Γ, with no spin–orbit coupling. Each charge's lowest shape and spin was searched for, and charged cells are corrected to a lone defect. HSE06, r²SCAN+rVV10 and rev-vdW-DF2 are relaxed on their own lattices. The screened hybrid, whose exact exchange follows the sheet's screening, is a single point on HSE06's structure. X_Y is X on a site of Y, v a vacancy, ad an adatom and i an interstitial. The levels missed their lab check, by about 15% of the gap against 12 that were measured on substrates, and ordered those no better than chance. HSE06's type of doping was right in 24 of 26 cases. No formation energy was checked against a measurement."], "members": [{"member": "Sn_Mo–v_S in MoS₂", "note": "HSE06's gap is 2.22 eV.", "HSE06": 0.07, "screened hybrid": 0.09, "r²SCAN+rVV10": 0.09, "rev-vdW-DF2": 0.09}, {"member": "Sn_W–v_S in WS₂", "note": "HSE06's gap is 2.36 eV. At the charge 0, r²SCAN+rVV10 has another shape or spin than HSE06, and rev-vdW-DF2 starts from that.", "HSE06": -0.02, "screened hybrid": 0.01, "r²SCAN+rVV10": 0.01, "rev-vdW-DF2": 0.0}, {"member": "Sn_W–v_Se in WSe₂", "note": "HSE06's gap is 2.08 eV. At the charge 0, r²SCAN+rVV10 has another shape or spin than HSE06, and rev-vdW-DF2 starts from that.", "HSE06": -0.04, "screened hybrid": -0.01, "r²SCAN+rVV10": 0.01, "rev-vdW-DF2": 0.01}, {"member": "Sn_Mo–v_Se in MoSe₂", "note": "HSE06's gap is 1.98 eV. At the charge 0, r²SCAN+rVV10 has another shape or spin than HSE06, and rev-vdW-DF2 starts from that.", "HSE06": 0.03, "screened hybrid": 0.07, "r²SCAN+rVV10": 0.07, "rev-vdW-DF2": 0.02}, {"member": "Sn_Mo–v_Te in MoTe₂", "note": "HSE06's gap is 1.57 eV.", "HSE06": -0.08, "screened hybrid": 0.0, "r²SCAN+rVV10": 0.02, "rev-vdW-DF2": 0.0}, {"member": "Sn_B–v_N in h-BN", "note": "HSE06's gap is 5.67 eV.", "HSE06": 1.8, "screened hybrid": 2.02, "r²SCAN+rVV10": 1.45, "rev-vdW-DF2": 1.6}, {"member": "Sn_In–v_Se in InSe", "note": "HSE06's gap is 2.27 eV.", "HSE06": 0.54, "screened hybrid": 0.54, "r²SCAN+rVV10": 0.5, "rev-vdW-DF2": 0.53}, {"member": "Sn_Hf–v_S in HfS₂", "note": "No such level was found in or near the gap."}, {"member": "Sn_Ga–v_Se in GaSe", "note": "HSE06's gap is 2.85 eV.", "HSE06": 0.35, "screened hybrid": 0.33, "r²SCAN+rVV10": 0.27, "rev-vdW-DF2": 0.45}, {"member": "Sn_Ga–v_S in GaS", "note": "HSE06's gap is 3.24 eV.", "HSE06": 0.49, "screened hybrid": 0.48, "r²SCAN+rVV10": 0.45, "rev-vdW-DF2": 0.42}, {"member": "Sn_Ga–v_Te in GaTe", "note": "HSE06's gap is 2.17 eV.", "HSE06": 0.21, "screened hybrid": 0.21, "r²SCAN+rVV10": 0.22, "rev-vdW-DF2": 0.29}, {"member": "Sn_Ge–v_S in GeS", "note": "HSE06's gap is 2.46 eV.", "HSE06": 1.08, "screened hybrid": 0.98, "r²SCAN+rVV10": 1.0, "rev-vdW-DF2": 0.93}, {"member": "Sn_Ge–v_Se in GeSe", "note": "HSE06's gap is 1.91 eV. In HSE06 the charge -1 is never the lowest (negative U).", "HSE06": 0.6, "screened hybrid": 0.48, "r²SCAN+rVV10": 0.53, "rev-vdW-DF2": 0.2}], "agreement": {"margin": 0.1, "all methods": {"on_each_member's_sign": {"agree": 7, "disagree": 0, "too_close_to_tell": 5}, "on_each_pair's_order": {"agree": 48, "disagree": 2, "too_close_to_tell": 16}}, "screened hybrid against HSE06": {"on_each_member's_sign": {"agree": 7, "disagree": 0, "too_close_to_tell": 5}, "on_each_pair's_order": {"agree": 53, "disagree": 0, "too_close_to_tell": 13}, "mean_difference": 0.0142, "mean_absolute_difference_as_percent_of_the_mean_size": 12.6, "mean_absolute_difference_in_changes_between_members_as_percent_of_their_mean_size": 15.6}, "r²SCAN+rVV10 against HSE06": {"on_each_member's_sign": {"agree": 7, "disagree": 0, "too_close_to_tell": 5}, "on_each_pair's_order": {"agree": 52, "disagree": 0, "too_close_to_tell": 14}, "mean_difference": -0.0342, "mean_absolute_difference_as_percent_of_the_mean_size": 17.1, "mean_absolute_difference_in_changes_between_members_as_percent_of_their_mean_size": 19.7}, "rev-vdW-DF2 against HSE06": {"on_each_member's_sign": {"agree": 7, "disagree": 0, "too_close_to_tell": 5}, "on_each_pair's_order": {"agree": 49, "disagree": 2, "too_close_to_tell": 15}, "mean_difference": -0.0408, "mean_absolute_difference_as_percent_of_the_mean_size": 22.4, "mean_absolute_difference_in_changes_between_members_as_percent_of_their_mean_size": 26.5}}}]}